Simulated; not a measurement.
{"material": "amorphous La₂O₃", "defect": "Tl in place of La", "method": "These results are calculated by density functional theory, in the hybrid HSE06 unless a key names another functional. The film is modelled by 6 periodic cells, with no surface, which were chosen from 9 for a low energy and a wide gap. First the learned potential PET-MAD-S 1.6 quenched them from the melt at about 400 K/ps, with springs to keep hot anions from pairing. r²SCAN then aged each by keeping whichever of over 100 local disturbances lowered it, and r²SCAN+rVV10 relaxed it to zero stress. Plain r²SCAN then relaxed its atoms once more. Each site is a random La atom of a cell. The film only relaxes about the defect, and isn't melted or annealed with it, so an impurity that was there during growth may be bonded otherwise. Our plane-wave PAW DFT code relaxed each charge at fixed volume and spin, first in r²SCAN (500 eV) from distorted starts and from the neighbouring charges' structures, and then in HSE06 (450 eV) from the best of those, at Γ. Spin–orbit coupling and zero-point motion are left out. Charged cells have Kumagai and Oba's correction, and vertical levels that of Gake et al., both in our own code, with the film's dielectric constants from perturbation theory in r²SCAN, at Γ in one to three of its cells.", "known_error": "In our tests, mostly on vacancies, H and main-group guests in oxides and nitrides, a site's thermodynamic level in HSE06 moved by 0.05 eV in VASP at the same structures (root mean square), by 0.2 in a cell four times as large, and by 0.2 with 60% more starts, which moved a mean of six sites by 0.1. Most hardly moved, and a few by 1 eV or more. Those starts moved HSE06's vertical levels by 0.4 eV, and formation energies in both HSE06 and r²SCAN by 0.2, apart from two sites in Si₃N₄. Where we compared them, HSE06's gaps of such cells lay from about 1.5 eV under measured ones (SiO₂ and AlN) to about 1 over (Nb₂O₅), so whether a level near an edge is in a real film's gap isn't settled.", "check_against_measurements": "In HSE06, eleven vertical levels in amorphous oxides were 0.9 eV from measured absorption, photoemission and detrapping energies (root mean square), which misses our bar of 0.6, though an absorption also has the attraction that these leave out. The error in a change was 1.2 eV, against 2.1 for predicting none. HSE06's thermodynamic levels in two silicate glasses failed against redox potentials in melts: under 80% of pairs were in order, and changes were worse than predicting none. A melt compensates each charge and these cells don't, and the errors follow the defect's charge, by about 1 eV for each unit.", "definitions": "A level is the Fermi level at which two relaxed charges are equal in energy, whatever barrier lies between them. A vertical level keeps the atoms of its first charge, and has no attraction between electron and hole. Each method's edges are its own highest filled and lowest empty levels of the same cell with nothing added. They can be tail states, and they and the film's own traps can lie on the miscoordinated atoms that a fast quench leaves. U is the level at which a charge gains an electron less that at which it loses one. It is given only at sites where every carrier is on or beside the defect, and the spin on the Tl changes in both steps with no bond between anions made or broken, so its mean needn't be the difference of the mean levels. A carrier counts as spread if under about half of it lies in a sphere of 15 atoms' volume. So small a cell can't hold a shallow, hydrogen-like state. A state with no unpaired electron is spin-restricted. Each method has its own state of each charge, which is the lowest that it found, except that one with a spread carrier has to be 0.7 eV lower to count, and one with a carrier trapped elsewhere 0.5 eV. Charges that weren't tried can be lower, as the film itself can trap further carriers. A bond is any contact within 0.45 Å of the covalent radii's sum that no third atom bridges at over 80°. Formation energies have the Fermi level at the method's own valence edge, and exchange atoms with hcp Tl and double hcp La. They leave out what the glass itself gained, where undoing the defect shows a gain. If the Tl held all the change, its formal valence would be the charge plus 3. An atom's spin or share is that in its Voronoi cell.", "charges_tried": ["+1", "0", "−1", "−2"], "site": "1 of 6", "place_angstrom": [2.68, 5.59, 10.48], "bonds_of_the_La_that_was_there_in_r2scan": "O at 2.30, O at 2.37, O at 2.48, O at 2.51, O at 2.52, O at 2.55 Å", "the_host_cells_atoms_by_number_of_bonds_in_r2scan": {"La": {"5": 2, "6": 22, "7": 17, "8": 1}, "O": {"3": 2, "4": 44, "5": 15, "6": 2}}, "structure_before_relaxing_made_from_the_r2scan_host": {"lattice_angstrom": [[12.027, 0.23, 0.23], [0.225, 12.414, -0.317], [0.245, -0.328, 12.133]], "positions_angstrom": {"La1": [8.21, 11.82, 6.51], "La2": [6.06, 0.1, 10.28], "La3": [2.31, 11.12, 9.7], "La4": [4.23, 10.18, 3.52], "La5": [5.82, 3.58, 11.82], "La6": [10.24, 11.91, 10.28], "La7": [8.06, 4.83, 2.61], "La8": [1.64, 2.22, 10.28], "La9": [10.46, 7.85, 5.32], "La10": [8.44, 8.94, 8.68], "La11": [3.69, 0.41, 1.14], "La12": [8.68, 6.9, 11.78], "La13": [6.08, 7.59, 5.55], "La14": [1.89, 1.33, 4.78], "La15": [4.69, 2.47, 7.89], "La16": [1.86, 6.72, 3.96], "La17": [10.92, 2.04, 8.06], "La18": [7.89, 3.05, 5.91], "La19": [10.48, 9.98, 0.78], "La20": [12.02, 8.44, 9.94], "La21": [5.65, 0.74, 4.33], "La22": [10.21, 0.74, 4.25], "La23": [6.44, 10.21, 0.36], "La24": [6.69, 5.4, 8.74], "La25": [4.8, 11.11, 6.89], "La26": [12.77, 10.44, 3.64], "La27": [10.15, 3.08, 11.61], "La28": [5.02, 7.0, 1.94], "La29": [11.16, 4.2, 4.68], "La30": [8.05, 9.98, 3.64], "La31": [2.45, 8.18, 7.1], "La32": [12.13, 0.87, 1.32], "La33": [2.09, 3.74, 1.67], "La34": [11.43, 6.48, 1.63], "La35": [10.75, 5.68, 8.29], "La36": [7.64, 1.15, 1.41], "La37": [1.79, 4.49, 6.97], "La38": [4.96, 8.41, 9.93], "La39": [-0.36, 10.62, 6.63], "La40": [4.68, 4.27, 4.52], "La41": [2.13, 8.89, 0.52], "O42": [6.67, 15.31, 3.55], "O43": [10.18, 0.83, 12.66], "O44": [6.18, 3.08, 9.66], "O45": [8.02, 11.68, 11.45], "O46": [12.71, 5.19, 3.24], "O47": [3.74, 9.72, 8.36], "O48": [10.08, 10.51, 5.04], "O49": [8.19, 8.41, 5.53], "O50": [3.61, -0.27, 5.23], "O51": [4.93, 5.98, 10.16], "O52": [11.24, 11.61, 2.31], "O53": [4.13, 9.05, 5.65], "O54": [0.99, 9.72, 8.24], "O55": [7.79, 3.27, 0.75], "O56": [0.81, 8.76, 5.38], "O57": [8.37, 9.17, 1.33], "O58": [9.26, 3.05, 3.93], "O59": [9.66, 4.15, 6.99], "O60": [2.84, 3.67, 8.86], "O61": [6.36, 1.2, 6.61], "O62": [0.34, 0.31, 9.21], "O63": [3.15, 6.08, 5.79], "O64": [12.26, -0.14, 5.5], "O65": [0.18, 1.83, 3.12], "O66": [6.65, 5.93, 0.74], "O67": [6.82, 10.91, 8.23], "O68": [5.76, 1.3, 12.34], "O69": [12.46, 2.97, 6.36], "O70": [11.65, 3.73, 9.54], "O71": [9.92, 6.11, 3.69], "O72": [10.47, 8.05, 7.76], "O73": [12.19, 3.25, 0.33], "O74": [6.25, 5.93, 3.83], "O75": [5.4, -0.7, 2.39], "O76": [9.75, 11.13, 8.1], "O77": [3.37, 2.08, 2.91], "O78": [2.57, 8.07, 10.4], "O79": [2.37, 11.26, 1.96], "O80": [3.37, 2.91, 5.96], "O81": [1.17, 6.3, 8.57], "O82": [11.95, 6.03, 6.03], "O83": [6.0, 8.74, 3.21], "O84": [3.52, 5.35, 2.78], "O85": [7.18, 8.46, 10.69], "O86": [1.92, 6.2, 12.65], "O87": [3.96, 0.41, 8.9], "O88": [8.23, 12.45, 3.33], "O89": [9.57, 5.42, 0.74], "O90": [2.79, 8.46, 2.81], "O91": [9.47, 1.61, 9.86], "O92": [2.41, 12.83, 11.41], "O93": [6.44, 10.93, 5.06], "O94": [6.06, 4.38, 6.74], "O95": [6.32, 7.57, 7.95], "O96": [8.83, 6.16, 9.56], "O97": [11.71, 8.67, 2.54], "O98": [3.4, 3.55, 11.76], "O99": [4.47, 8.76, 0.38], "O100": [9.95, 9.49, 10.46], "O101": [0.57, 10.22, 11.31], "O102": [11.13, 7.52, 11.95], "O103": [4.73, -1.43, 11.38], "O104": [9.4, 1.2, 6.42], "Tl105": [2.68, 5.59, 10.48]}}, "gap_in_hse06_ev": 4.92, "gap_in_r2scan_ev": 3.86, "levels": [{"charges": "+1/0", "above_valence_edge_in_hse06_ev": 0.64, "below_conduction_edge_in_hse06_ev": 4.28, "above_valence_edge_in_r2scan_ev": 0.02, "notes_on_hse06": ["Here the spin changes on the atoms beside the Tl, and hardly on the Tl itself."]}, {"charges": "0/−1", "above_valence_edge_in_hse06_ev": 2.66, "below_conduction_edge_in_hse06_ev": 2.26, "above_valence_edge_in_r2scan_ev": 1.74}, {"charges": "−1/−2", "above_valence_edge_in_hse06_ev": 1.67, "below_conduction_edge_in_hse06_ev": 3.26, "above_valence_edge_in_r2scan_ev": 0.98}, {"charges": "0/−2", "above_valence_edge_in_hse06_ev": 2.16, "below_conduction_edge_in_hse06_ev": 2.76, "above_valence_edge_in_r2scan_ev": 1.36}], "vertical_levels": [{"from_charge": "+1", "to_charge": "0", "above_valence_edge_in_hse06_ev": 2.22, "below_conduction_edge_in_hse06_ev": 2.7}, {"from_charge": "0", "to_charge": "−1", "above_valence_edge_in_hse06_ev": 4.41, "below_conduction_edge_in_hse06_ev": 0.51}, {"from_charge": "−1", "to_charge": "0", "above_valence_edge_in_hse06_ev": 1.02, "below_conduction_edge_in_hse06_ev": 3.9}, {"from_charge": "−1", "to_charge": "−2", "above_valence_edge_in_hse06_ev": 3.23, "below_conduction_edge_in_hse06_ev": 1.69}, {"from_charge": "−2", "to_charge": "−1", "above_valence_edge_in_hse06_ev": 0.44, "below_conduction_edge_in_hse06_ev": 4.48}], "u_by_charge_in_hse06_ev": {"−1": -0.99}, "states_in_hse06": [{"charge": "+1", "unpaired_electrons": 1, "carriers": "on or beside the defect", "lowest_of_the_charges_tried_at_fermi_levels": "below 0.64 eV", "formation_energy_in_r2scan_ev": 7.37, "correction_included_in_hse06_ev": 0.0, "bonds_of_the_added_Tl": "O at 2.11, O at 2.23, O at 2.26, O at 2.29, O at 2.34 Å", "atoms_with_most_spin": [{"atom": "O86", "spin": 0.83, "from_the_added_atom_angstrom": 2.3, "bonds": "Tl at 2.34, La at 2.70, La at 2.74 Å"}, {"atom": "O102", "spin": 0.15, "from_the_added_atom_angstrom": 4.3, "bonds": "La at 2.34, La at 2.44, La at 2.45, La at 2.46 Å"}], "other_minima": [{"uncorrected_energy_over_this_in_hse06_ev": -0.19, "unpaired_electrons": 1, "carriers": "some trapped elsewhere in the film"}, {"uncorrected_energy_over_this_in_hse06_ev": 0.06, "unpaired_electrons": 1, "carriers": "some trapped elsewhere in the film"}, {"uncorrected_energy_over_this_in_hse06_ev": 0.59, "unpaired_electrons": 1}], "unpaired_electrons_tried_in_either_method": [1], "starts": {"HSE06": 5, "r²SCAN": 21}, "largest_force_ev_per_angstrom": 0.029, "relaxed_positions_of_atoms_that_moved_over_0.15_angstrom": {"La6": [10.33, 12.14, 10.17], "La12": [8.45, 6.87, 11.75], "La17": [10.99, 2.14, 7.95], "La19": [10.23, 10.25, 0.52], "La20": [12.27, 8.38, 10.13], "La23": [6.38, 10.13, 0.51], "La34": [11.26, 6.7, 1.8], "La39": [-0.27, 10.72, 6.71], "La41": [2.18, 9.12, 0.62], "O45": [8.2, 11.51, 11.55], "O46": [12.59, 5.3, 3.09], "O49": [8.2, 8.41, 5.35], "O51": [4.78, 6.14, 10.03], "O56": [0.94, 8.95, 5.53], "O62": [0.24, 0.21, 8.87], "O66": [6.51, 5.89, 0.74], "O70": [11.8, 3.8, 9.44], "O72": [10.33, 7.87, 7.76], "O76": [9.77, 10.98, 8.21], "O77": [3.25, 2.09, 2.82], "O78": [2.48, 8.89, 10.54], "O81": [1.48, 6.38, 8.78], "O83": [5.99, 8.83, 3.08], "O86": [1.73, 6.19, 12.23], "O87": [4.13, 0.4, 8.91], "O89": [9.58, 5.62, 0.68], "O91": [9.59, 1.78, 9.83], "O96": [8.7, 5.89, 9.64], "O97": [11.73, 8.26, 3.42], "O98": [3.26, 3.75, 11.73], "O100": [9.99, 8.68, 10.66], "O101": [0.13, 10.85, 11.09], "O102": [12.15, 8.29, 12.57], "Tl105": [2.81, 5.43, 10.29]}}, {"charge": "0", "unpaired_electrons": 0, "lowest_of_the_charges_tried_at_fermi_levels": "above 0.64 eV and below 2.16 eV", "formation_energy_in_r2scan_ev": 7.39, "bonds_of_the_added_Tl": "O at 2.09, O at 2.12, O at 2.24, O at 2.44, O at 2.46 Å", "unpaired_electrons_tried_in_either_method": [0], "starts": {"HSE06": 2, "r²SCAN": 15}, "largest_force_ev_per_angstrom": 0.032, "relaxed_positions_of_atoms_that_moved_over_0.15_angstrom": {"La2": [6.04, -0.07, 10.34], "La3": [2.15, 11.13, 9.6], "La6": [10.34, 12.23, 10.06], "La8": [1.75, 2.37, 10.33], "La12": [8.45, 6.85, 11.77], "La17": [11.07, 2.16, 7.85], "La19": [10.14, 10.36, 0.42], "La20": [12.42, 8.23, 10.31], "La23": [6.32, 10.08, 0.55], "La26": [12.47, 10.35, 3.59], "La27": [10.08, 3.26, 11.63], "La32": [12.03, 0.91, 1.17], "La33": [1.98, 3.66, 1.73], "La34": [11.37, 6.78, 1.67], "La41": [2.21, 9.08, 0.66], "O43": [10.1, 1.02, 12.56], "O45": [8.21, 11.51, 11.5], "O46": [12.6, 5.34, 3.0], "O49": [8.11, 8.43, 5.27], "O51": [4.83, 6.09, 10.08], "O52": [11.08, 11.64, 2.2], "O54": [0.86, 9.5, 8.34], "O56": [0.99, 9.02, 5.48], "O60": [3.04, 3.76, 8.95], "O62": [0.17, 0.08, 8.69], "O65": [0.25, 1.93, 3.02], "O66": [6.52, 5.86, 0.78], "O69": [12.53, 3.01, 6.18], "O70": [12.07, 3.83, 9.17], "O71": [9.78, 6.02, 3.71], "O72": [10.07, 7.74, 7.64], "O76": [9.74, 10.95, 8.17], "O78": [2.49, 8.98, 10.58], "O81": [1.49, 6.48, 8.62], "O83": [5.95, 8.88, 2.97], "O86": [1.49, 6.29, 11.77], "O89": [9.6, 5.65, 0.74], "O90": [2.85, 8.31, 2.81], "O91": [9.71, 1.91, 9.78], "O96": [8.75, 5.62, 9.79], "O97": [11.79, 8.15, 3.47], "O99": [4.5, 8.6, 0.31], "O100": [10.06, 8.46, 10.69], "O101": [0.07, 10.99, 11.02], "O102": [12.11, 8.64, 12.87], "O103": [4.81, -1.49, 11.52], "Tl105": [2.83, 5.45, 10.4]}}, {"charge": "−1", "unpaired_electrons": 1, "carriers": "on or beside the defect", "formation_energy_in_r2scan_ev": 9.13, "correction_included_in_hse06_ev": 0.08, "bonds_of_the_added_Tl": "O at 2.25, O at 2.32, O at 2.45 Å", "atoms_with_most_spin": [{"atom": "O86", "spin": 0.32, "from_the_added_atom_angstrom": 2.3, "bonds": "Tl at 2.32, La at 2.53, La at 2.60, La at 2.74 Å"}, {"atom": "Tl105", "spin": 0.32}, {"atom": "O51", "spin": 0.13, "from_the_added_atom_angstrom": 2.2, "bonds": "Tl at 2.25, La at 2.31, La at 2.44, La at 3.00 Å"}], "other_minima": [{"uncorrected_energy_over_this_in_hse06_ev": 0.14, "unpaired_electrons": 1}, {"uncorrected_energy_over_this_in_hse06_ev": 0.17, "unpaired_electrons": 1}], "unpaired_electrons_tried_in_either_method": [1], "starts": {"HSE06": 3, "r²SCAN": 20}, "largest_force_ev_per_angstrom": 0.009, "relaxed_positions_of_atoms_that_moved_over_0.15_angstrom": {"La2": [6.07, -0.06, 10.32], "La6": [10.35, 12.16, 10.14], "La8": [1.75, 2.37, 10.35], "La12": [8.46, 6.88, 11.77], "La17": [11.02, 2.18, 7.96], "La19": [10.21, 10.27, 0.5], "La20": [12.23, 8.36, 10.1], "La23": [6.32, 10.12, 0.51], "La27": [10.2, 3.24, 11.62], "La34": [11.41, 6.65, 1.74], "La37": [1.8, 4.52, 7.13], "La39": [-0.3, 10.74, 6.7], "O43": [10.18, 0.99, 12.62], "O45": [8.21, 11.52, 11.52], "O49": [8.14, 8.43, 5.28], "O56": [0.88, 8.98, 5.52], "O60": [2.99, 3.62, 8.88], "O62": [0.18, 0.14, 8.8], "O70": [11.88, 3.81, 9.41], "O72": [10.16, 7.88, 7.65], "O76": [9.72, 11.0, 8.2], "O78": [2.44, 8.81, 10.55], "O81": [1.08, 6.51, 8.44], "O83": [5.95, 8.86, 3.0], "O84": [3.45, 5.31, 2.95], "O86": [2.09, 6.04, 12.83], "O87": [4.11, 0.38, 8.92], "O89": [9.64, 5.66, 0.64], "O91": [9.63, 1.83, 9.85], "O96": [8.76, 5.87, 9.69], "O97": [11.79, 8.25, 3.36], "O98": [3.48, 3.37, 11.83], "O100": [9.95, 8.72, 10.61], "O101": [0.11, 10.88, 11.08], "O102": [12.04, 8.29, 12.54], "Tl105": [2.9, 5.48, 10.73]}}, {"charge": "−2", "unpaired_electrons": 0, "carriers": "on or beside the defect", "lowest_of_the_charges_tried_at_fermi_levels": "above 2.16 eV", "formation_energy_in_r2scan_ev": 10.11, "correction_included_in_hse06_ev": 0.27, "bonds_of_the_added_Tl": "O at 2.37, O at 2.46, La at 3.31 Å", "unpaired_electrons_tried_in_either_method": [0, 2], "starts": {"HSE06": 1, "r²SCAN": 22}, "largest_force_ev_per_angstrom": 0.036, "relaxed_positions_of_atoms_that_moved_over_0.15_angstrom": {"La2": [6.14, -0.1, 10.37], "La3": [2.58, 11.04, 9.85], "La5": [6.0, 3.58, 11.71], "La6": [10.63, 12.15, 10.13], "La10": [8.58, 9.02, 8.76], "La11": [3.73, 0.62, 1.18], "La12": [8.12, 6.76, 11.73], "La16": [1.7, 6.74, 4.05], "La17": [10.9, 2.27, 8.03], "La19": [10.13, 10.3, 0.51], "La20": [12.25, 8.59, 10.02], "La23": [6.24, 10.13, 0.51], "La24": [7.18, 5.19, 8.56], "La27": [10.21, 3.15, 11.74], "La28": [4.92, 6.98, 2.12], "La33": [2.04, 3.98, 1.56], "La34": [11.26, 6.65, 1.66], "La35": [10.84, 5.93, 8.22], "La37": [1.77, 4.46, 7.12], "La38": [5.06, 8.1, 9.92], "La41": [2.09, 8.45, 0.51], "O44": [6.32, 3.02, 9.52], "O45": [8.09, 11.48, 11.68], "O46": [12.54, 5.26, 3.15], "O47": [3.99, 9.56, 8.39], "O49": [8.11, 8.34, 5.28], "O51": [6.25, 5.8, 10.53], "O54": [1.12, 9.88, 8.26], "O56": [0.94, 8.87, 5.44], "O59": [9.34, 4.31, 7.25], "O60": [2.98, 3.57, 8.87], "O62": [0.3, 0.58, 9.12], "O63": [3.04, 6.09, 5.9], "O66": [6.52, 5.77, 1.08], "O68": [5.91, 1.26, 12.31], "O70": [11.96, 3.95, 9.23], "O71": [9.77, 6.0, 3.63], "O72": [10.46, 8.23, 7.59], "O74": [6.14, 5.96, 3.97], "O76": [9.85, 11.27, 8.11], "O77": [3.29, 2.23, 2.94], "O78": [2.48, 8.76, 10.52], "O79": [2.32, 11.51, 2.13], "O81": [1.08, 6.62, 8.39], "O83": [5.91, 8.92, 2.96], "O84": [3.38, 5.41, 2.95], "O85": [7.12, 8.7, 10.64], "O86": [1.83, 5.92, 12.78], "O87": [4.17, 0.28, 8.94], "O89": [9.51, 5.66, 0.53], "O91": [9.62, 1.88, 9.94], "O95": [6.4, 7.36, 7.95], "O96": [9.03, 6.48, 9.57], "O97": [11.72, 8.27, 3.27], "O98": [3.61, 3.48, 11.8], "O99": [4.54, 8.41, 0.23], "O100": [10.14, 9.55, 10.39], "O101": [0.35, 10.9, 11.17], "O102": [11.91, 8.25, 12.38], "Tl105": [3.22, 5.41, 10.49]}}]}